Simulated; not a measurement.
{"formula": "Li5Cu(PO4)2", "space_group": "Pm", "property": "effective masses", "method": {"name": "r²SCAN without spin–orbit coupling or phonons, as the bare bands' conductivity masses, averaged over each edge's carriers at 300 K", "program": "The DFT code and BoltzTraP2 26.3.1"}, "notes": ["A carrier's mass is the harmonic mean over directions.", "The distance to the next band is the least at one k-point, among the states within 0.1 eV of the edge.", "Coordinates of k are in the reciprocal axes of the conventional cell.", "The remaining notes are on the crystal's structure and ground state.", "r²SCAN binds monovalent Cu in oxides too weakly against divalent Cu and the metal, by about 0.1 eV for each Cu atom in our test against measurement. So it makes Cu₂O unstable against CuO and Cu, though the real one is stable.", "r²SCAN puts Cu's and Ag's filled d levels too high, so such a compound's gap is typically 0.8 to 1.5 eV too narrow, and can close."], "caution": "Some of these results are doubtful; see the notes after them.", "values": {"electron_mass_mₑ": 0.58, "electron_masses_by_direction_mₑ": {"along b": 0.48, "at 5° from [101]": 0.62, "at 2° from [10−1]": 0.68}, "electron_density_of_states_mass_mₑ": 0.58, "effective_density_of_conduction_states_at_300_K_per_cm3": 1.1e+19, "conduction_bottom_at": "Γ", "distance_to_the_next_conduction_band_eV": 2.7, "hole_mass_mₑ": 6.0, "hole_masses_by_direction_mₑ": {"at 5° from the normal to the bc plane": 3.4, "along b": 5.5, "at 5° from c": 43}, "hole_density_of_states_mass_mₑ": 9.0, "effective_density_of_valence_states_at_300_K_per_cm3": 6.7e+20, "valence_top_at": "zone-boundary point k = (0.5, 0.5, 0)", "distance_to_the_next_valence_band_eV": 0.25}, "structure": {"cell": {"a": 4.913, "b": 6.146, "c": 5.217, "beta": 90.25}, "sites": [["Li", "1a", 0, 0, 0], ["Li", "2c", -0.0008, 0.2538, 0.4857], ["Li", "2c", 0.4965, 0.2503, 0.8344], ["Cu", "1b", 0.4977, 0.5, 0.3507], ["P", "1a", 0.4921, 0, 0.3327], ["P", "1b", 0.9918, 0.5, 0.9783], ["O", "1a", 0.1784, 0, 0.3397], ["O", "1a", 0.594, 0, 0.0538], ["O", "1b", 0.0785, 0.5, 0.2643], ["O", "1b", 0.6784, 0.5, 0.9617], ["O", "2c", 0.1012, 0.2925, 0.8457], ["O", "2c", 0.6034, 0.2016, 0.4781]], "relaxed_in": "r²SCAN", "starting_structure": "a calculated one from the Materials Project"}, "ground_state": {"method": "r²SCAN", "program": "dft", "energy_above_hull_meV_per_atom": 29, "magnetic_order": "none"}, "notes_on_the_results": {"notes": ["The gap of these bands, 2.46 eV, is well under HSE06's with spin–orbit coupling, 4.15, so their edges may be other states than the real ones, or have other shapes."], "on_the_method": {"known_error": "We have no test on bands as narrow as its holes', whose masses depend strongly on the functional, and whose real carriers often hop as small polarons."}}, "run_times": {"this_property": ["r²SCAN single point with band energies, 5 runs (16 atoms, 60 k-points): from 9 s (bands at 102 k-points) to 33 s (bands at 320 k-points) on 16 vCPUs (Intel Xeon), summing to 97 s.", "BoltzTraP2, band interpolation and Boltzmann transport (16 atoms, 4 bands, 492 irreducible k-points): 6 s on 4 vCPUs (AMD EPYC).", "Together these used 26 vCPU-minutes."]}}